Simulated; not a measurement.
{"reaction": "[Y(H₂O)₈]³⁺ + SO₄²⁻ ⇌ [Y(SO₄)(H₂O)₇]⁺ + H₂O", "what": "Binding of SO₄²⁻, to give Y(III) with 1 × sulfate, at a net charge of +1", "ligand": {"name": "sulfate", "as_a_neutral_molecule": "H₂SO₄", "SMILES_without_its_movable_protons,_and_with_its_donors_numbered": "[O-:1]S([O-:2])(=[O:3])=[O:4]"}, "about": "An equilibrium in water at 25 °C and infinite dilution, of the sort that decides what wet etches, cleans and polishes dissolve and keep in solution. A complex here has one central atom, and is given in its lowest form found, with whatever number of bound waters that has. Ions and ligands are crossed to fill series, so many of these species would really precipitate, polymerise or react further, or form too slowly to be seen, and none of that is considered.", "series": ["Binding of SO₄²⁻, to give M(III) with 1 × sulfate, at a net charge of +1", "Binding of L, with a charge of −2, to give Y(III) with 1 × L, at a net charge of +1", "Binding of SO₄²⁻, to give Y(III) with n × sulfate, at a net charge of +3 − 2n"], "method": {"solvent": "There are two models of the water, both inside a continuum. The fuller one gives each solute 12 explicit outer waters, beyond any that are bound to its centre. The other has no outer waters. The continuum has no hydrogen bonds, and hydrates small or highly charged ions too weakly, so without outer waters a reaction that neutralises charge is often too favourable by many powers of ten.", "structures": "The learned potential OrbMol-v2, with a cheap continuum and corrections from DFT, searched the number of bound waters, the donors, the protons' places, the shape and the conformation. The lowest forms were then relaxed in B3LYP-D4 by PySCF, in C-PCM water with SMD's radii, with def2-SVP on H to F, def2-TZVP on heavier atoms (less the main groups' f functions), and diffuse functions on N, chalcogens and halogens. They were ranked by their free energy in ωB97M-V, the main method, less 8 kJ/mol for each bound water, which is our estimate of its gain from outer waters. The lowest was given outer waters, as were any close second and any likely form with one or two more bound waters, which may last only among outer ones. The lowest of those was then taken, by that method and the potential's vibrations, or by DFT's own where those were in doubt. It's used in every method. The model with no outer waters uses the form from which that cluster was begun, which needn't be its own lowest. Except under its clusters, a species is described below as it is with no outer waters.", "outer_waters": "The learned potential searched about 250 arrangements of the outer waters on that form, and B3LYP-D4 relaxed the whole of the likeliest cluster in which the solute keeps its protons and ligands. Its vibrations are from one-sided differences of DFT's forces, less the potential's estimate of their anharmonic error. A solute X has the chemical potential of X(H₂O)₁₂, less that of (H₂O)₁₂ at a twelfth of the liquid's concentration. One minimum so stands for the liquid's many arrangements. Bound waters may come off as it relaxes, which leaves more than 12 outer ones, and those further ones are subtracted at water's own chemical potential. The solute's conformation isn't searched again among the waters, so it may keep an inner hydrogen bond that they would really open. A free ligand, or an ion with only water's ligands, usually has the mean of two or three independent searches. Any CCSD(T) value with outer waters is ωB97M-V's, plus what CCSD(T) changes in the reaction without them, in which each proton is for this counted as H₃O⁺ less H₂O. There is none if a species has another form among the waters.", "free_energies": "All methods share the terms for nuclear motion: a rigid rotor with B3LYP-D4's unscaled harmonic vibrations, from differences of its forces, with Grimme's free-rotor entropy for modes under about 100 cm⁻¹. Small imaginary wavenumbers, which waters' nearly free turns often give, count as real. The terms include the spin's multiplicity and the symmetry number, which for a complex and its clusters is that of its donors on the nearest ideal polyhedron, halved if it's chiral and its ligand isn't. A linear complex has the whole molecule's, if that is larger. Other forms, conformers and orbital degeneracy aren't counted. Solutes are at 1 mol/L, and water is the pure liquid.", "energies": "Final energies are single points by PySCF, in the def2-TZVPD basis with density fitting, in SMD's continuum of water at 25 °C, with SMD18's radii for Br and I and at least 2 Å for each metal. Elements past Kr have def2's scalar-relativistic core potentials, and there is no other relativity, no spin–orbit coupling and no counterpoise correction. The second continuum is C-PCM, with 1.2 times the van der Waals radii (1.32 Å for H, and at least 2.4 Å for metals) and no surface tensions. The values in a vacuum are on the same structures. There most ions with two or more negative charges don't bind their last electrons, which only the basis holds in. CCSD(T) is a composite estimate of its basis limit in a vacuum, with ωB97M-V's solvation energy added: Hartree–Fock in quadruple zeta, MP2's correlation extrapolated from triple and quadruple zeta (both by PySCF), and Psi4's DLPNO-CCSD(T) less its local MP2 in triple zeta, with its normal cut-offs, but for a tight one on pairs and looser ones on triples. The bases are jun-cc-pV(n+d)Z for H, B to F and Al to Cl, cc-pwCVnZ for the d block, and aug-cc-pwCVnZ less its highest diffuse shell for the heavier p block, with core potentials from Cu on. The d block's outer cores and the heavier p block's d shells are correlated, and other cores are frozen. On 14 small reactions of ours, the local approximation was 0.014 eV (0.6% of their mean size) from canonical CCSD(T) on average, and at most 0.04 eV (3%), and bound every complex a little too weakly.", "water": "With outer waters, a water molecule's chemical potential is the step from (H₂O)₁₂ to (H₂O)₁₃, by the means of about 16 searches of each. Without them, it's that of one molecule in the continuum, at 55.34 mol/L.", "properties": "Charges, spins and Wiberg's bond orders are of ωB97M-V's orbitals in SMD, in intrinsic atomic orbitals that are built on the free atoms' Hartree–Fock orbitals. The frontier levels are that calculation's too, where the lowest empty one is often a diffuse state, and the dipole is about the centre of mass.", "tests": "Of 464 species that were searched again with twice the starts, 13 came out over 14 kJ/mol lower with outer waters, which is 2.5 powers of ten in a constant, and 13 as much higher. The largest fall was 25 kJ/mol. Of 925 searches of outer waters on ions that had several, 1 ended over 25 kJ/mol above their middle one, or the lower of two. Such a stray is left out, but wouldn't be noticed in a complex with a ligand, which nearly always has only one. In 189 reactions with no outer waters, ωB97M-V/def2-QZVPPD was 2.9 kJ/mol from the main method on average (4.2% of their free energies' mean size). In 189 reactions with no outer waters, ωB97M-V by Psi4 was 0.9 kJ/mol from the main method on average (1.3% of their free energies' mean size).", "runs": "The runs below include those on rival forms, whose warnings needn't apply to the forms that are used."}, "results": [{"model": "with 12 outer waters", "equation": "[Y(H₂O)₈]³⁺ + SO₄²⁻ ⇌ [Y(SO₄)(H₂O)₇]⁺ + H₂O", "known_error": "Against 553 binding constants that were measured, or follow from measured constants, ωB97M-V's values with 12 outer waters were 2.5 powers of ten off on average (50% of their mean size), with a mean error of +1.8. The other methods' average misses were: PBE0-D3(BJ) 3.3, r²SCAN-D4 2.9, CCSD(T) 2.5 (on 131). Between like-charged cases that differ only in the ion or the ligand, the 2741 changes were off by 67% of their measured mean size, and 92% of the 1754 of a power of ten or more had the right sign. Within one oxidation state, the 2708 changes were off by 67% of their measured mean size, and 92% of the 1736 of a power of ten or more had the right sign. The check of ωB97M-V, whose marks were 2 powers of ten, 50% and 85%, was missed. For the 270 with a ligand that we class, like this one, as binding by one donor, the mean error was +0.3, with a standard deviation of 1.9. For the 22 with this case's charges, the mean error was +1.6, with a standard deviation of 1.7. For the 5 with this ion, the mean error was +0.7, with a standard deviation of 1.1. For the 24 with this ligand, the mean error was +0.9, with a standard deviation of 1.7.", "scatter": "Independent searches of one solute's outer waters scatter by about 6 kJ/mol, which here is a standard deviation of about 1.4 in the value.", "log₁₀ K of binding": {"ωB97M-V": 5.3, "PBE0-D3(BJ)": 7.9, "r²SCAN-D4": 6.3, "CCSD(T)": 6.3}, "agreement": "The 4 methods agree in sign, and span 2.6, or 49% of ωB97M-V's value. They share the structures and the model of the water, whose errors aren't in that spread."}, {"model": "with no outer waters", "equation": "[Y(H₂O)₈]³⁺ + SO₄²⁻ ⇌ [Y(SO₄)(H₂O)₇]⁺ + H₂O", "known_error": "Against 553 binding constants that were measured, or follow from measured constants, ωB97M-V's values with no outer waters were 9.3 powers of ten off on average (185% of their mean size), with a mean error of +9.3. The other methods' average misses were: PBE0-D3(BJ) 10.0, r²SCAN-D4 10.1, LC-ωPBE-D3(BJ) 10.4, CCSD(T) 9.1 (on 188). Between like-charged cases that differ only in the ion or the ligand, the 2741 changes were off by 121% of their measured mean size, and 93% of the 1754 of a power of ten or more had the right sign. Within one oxidation state, the 2708 changes were off by 120% of their measured mean size, and 93% of the 1736 of a power of ten or more had the right sign. The check of ωB97M-V, whose marks were 2 powers of ten, 50% and 85%, was missed. For the 270 with a ligand that we class, like this one, as binding by one donor, the mean error was +6.9, with a standard deviation of 5.1. For the 22 with this case's charges, the mean error was +14.4, with a standard deviation of 6.3. For the 5 with this ion, the mean error was +8.9, with a standard deviation of 4.3. For the 24 with this ligand, the mean error was +8.6, with a standard deviation of 3.5.", "log₁₀ K of binding": {"ωB97M-V": 11.5, "PBE0-D3(BJ)": 12.5, "r²SCAN-D4": 12.9, "LC-ωPBE-D3(BJ)": 11.6, "CCSD(T)": 12.5}, "agreement": "The 5 methods agree in sign, and span 1.4, or 12% of ωB97M-V's value. They share the structures and the model of the water, whose errors aren't in that spread.", "in_another_continuum": {"ωB97M-V in C-PCM": 20.7}}], "free_energy's_parts_kJ_per_mol": {"ωB97M-V energy in a vacuum": -2218.2, "ωB97M-V SMD solvation": 2127.8, "B3LYP-D4 nuclear motion, with spin and symmetry": 24.5, "total with no outer waters": -65.9, "ωB97M-V change to the model with outer waters": 35.8, "total with 12 outer waters": -30.1}, "species": [{"species": "[Y(H₂O)₈]³⁺", "spin": "singlet", "coordination_number": 8, "shape": "square antiprismatic", "bonds_to_the_centre": [{"donor": "H₂O", "B3LYP-D4_lengths_Å": [2.389, 2.391, 2.397, 2.399, 2.399, 2.401, 2.405, 2.406], "ωB97M-V_bond_orders": [0.32, 0.32, 0.32, 0.32, 0.32, 0.32, 0.31, 0.31]}], "ωB97M-V_charges_e": {"Y": 1.52, "H₂O, on average": 0.18}, "most_positive_proton": {"on": "O", "ωB97M-V_charge_e": 0.436, "B3LYP-D4_bond_length_Å": 0.971}, "ωB97M-V_levels_eV": {"highest filled": -12.444, "lowest empty": 0.208}, "ωB97M-V_dipole_D": 4.04, "ωB97M-V_SMD_solvation_energy_kJ_per_mol": -1834.4, "CCSD_T1_diagnostic": 0.0097, "B3LYP-D4_zero_point_energy_kJ_per_mol": 503.0, "symmetry_number": 8, "searched": {"relaxations by the learned potential": 264, "constitutions ranked by DFT": 12, "forms that DFT began to relax": 6}, "other_forms": [{"form": "[Y(H₂O)₉]³⁺", "spin": "singlet", "shape": "tricapped trigonal prismatic", "donors": {"H₂O": 9}, "free_energy_above_it_with_no_outer_waters_kJ_per_mol": {"ωB97M-V": 13.3, "PBE0-D3(BJ)": 19.5, "r²SCAN-D4": 11.7, "LC-ωPBE-D3(BJ)": 20.9}}], "forms_compared_with_outer_waters": {"about": "Each is from its own search, and as DFT left it. Their free energies are by ωB97M-V and the learned potential's vibrations, and are unsure by about 10 kJ/mol. ", "forms": [{"form": "[Y(H₂O)₈]³⁺", "spin": "singlet", "shape": "square antiprismatic", "donors": {"H₂O": 8}, "free_energy_kJ_per_mol": 0}, {"form": "[Y(H₂O)₉]³⁺", "spin": "singlet", "shape": "tricapped trigonal prismatic", "donors": {"H₂O": 9}, "free_energy_kJ_per_mol": 8}]}, "its_clusters_with_outer_waters": [{"hydrogen_bonds_given_to_the_outer_waters": 13, "hydrogen_bonds_taken_from_them": 3, "ωB97M-V_charge_on_them_e": 0.74, "B3LYP-D4_bonds_to_the_centre_Å": {"H₂O": [2.378, 2.38, 2.394, 2.396, 2.405, 2.412, 2.413, 2.464]}, "ωB97M-V_chemical_potential_less_that_with_no_outer_waters_kJ_per_mol": -17.4}, {"hydrogen_bonds_given_to_the_outer_waters": 15, "hydrogen_bonds_taken_from_them": 4, "ωB97M-V_charge_on_them_e": 0.79, "B3LYP-D4_bonds_to_the_centre_Å": {"H₂O": [2.383, 2.395, 2.408, 2.412, 2.413, 2.431, 2.438, 2.44]}, "ωB97M-V_chemical_potential_less_that_with_no_outer_waters_kJ_per_mol": -18.0}]}, {"species": "SO₄²⁻", "spin": "singlet", "ωB97M-V_most_negative_donor's_charge_e": -1.14, "ωB97M-V_levels_eV": {"highest filled": -9.054, "lowest empty": 1.174}, "ωB97M-V_dipole_D": 0.01, "ωB97M-V_SMD_solvation_energy_kJ_per_mol": -984.4, "CCSD_T1_diagnostic": 0.0166, "B3LYP-D4_zero_point_energy_kJ_per_mol": 39.5, "symmetry_number": 12, "searched": {"relaxations by the learned potential": 176, "constitutions ranked by DFT": 1, "forms that DFT began to relax": 1}, "its_clusters_with_outer_waters": [{"hydrogen_bonds_given_to_the_outer_waters": 0, "hydrogen_bonds_taken_from_them": 10, "ωB97M-V_charge_on_them_e": -0.57, "ωB97M-V_chemical_potential_less_that_with_no_outer_waters_kJ_per_mol": -30.4}, {"hydrogen_bonds_given_to_the_outer_waters": 0, "hydrogen_bonds_taken_from_them": 9, "ωB97M-V_charge_on_them_e": -0.55, "ωB97M-V_chemical_potential_less_that_with_no_outer_waters_kJ_per_mol": -24.2}, {"hydrogen_bonds_given_to_the_outer_waters": 0, "hydrogen_bonds_taken_from_them": 10, "ωB97M-V_charge_on_them_e": -0.57, "ωB97M-V_chemical_potential_less_that_with_no_outer_waters_kJ_per_mol": -30.1}]}, {"species": "[Y(SO₄)(H₂O)₇]⁺", "spin": "singlet", "coordination_number": 8, "shape": "square antiprismatic", "bonds_to_the_centre": [{"donor": "sulfuryl O of SO₄", "B3LYP-D4_lengths_Å": [2.291], "ωB97M-V_bond_orders": [0.45]}, {"donor": "H₂O", "B3LYP-D4_lengths_Å": [2.398, 2.399, 2.408, 2.411, 2.414, 2.421, 2.443], "ωB97M-V_bond_orders": [0.33, 0.32, 0.31, 0.3, 0.31, 0.3, 0.29]}], "ωB97M-V_charges_e": {"Y": 1.46, "SO₄": -1.52, "H₂O, on average": 0.15}, "most_positive_proton": {"on": "O", "ωB97M-V_charge_e": 0.434, "B3LYP-D4_bond_length_Å": 0.971}, "ωB97M-V_levels_eV": {"highest filled": -9.959, "lowest empty": 0.363}, "ωB97M-V_dipole_D": 36.44, "ωB97M-V_SMD_solvation_energy_kJ_per_mol": -660.2, "CCSD_T1_diagnostic": 0.0131, "B3LYP-D4_zero_point_energy_kJ_per_mol": 490.2, "symmetry_number": 1, "searched": {"relaxations by the learned potential": 220, "constitutions ranked by DFT": 32, "forms that DFT began to relax": 9}, "other_forms": [{"form": "[Y(SO₄)(H₂O)₈]⁺", "spin": "singlet", "shape": "tricapped trigonal prismatic", "donors": {"sulfuryl O of SO₄": 1, "H₂O": 8}, "free_energy_above_it_with_no_outer_waters_kJ_per_mol": {"ωB97M-V": 11.2, "PBE0-D3(BJ)": 18.5, "r²SCAN-D4": 10.4, "LC-ωPBE-D3(BJ)": 19.1}}, {"form": "[Y(SO₄)(H₂O)₆]⁺", "spin": "singlet", "shape": "square antiprismatic", "donors": {"sulfuryl O of SO₄": 2, "H₂O": 6}, "free_energy_above_it_with_no_outer_waters_kJ_per_mol": {"ωB97M-V": -1.8, "PBE0-D3(BJ)": -0.3, "r²SCAN-D4": 1.3, "LC-ωPBE-D3(BJ)": -3.3}}], "B3LYP-D4_harmonic_wavenumbers_cm⁻¹": "18 36 44 60 70 78 91 104 112 118 122 138 143 145 147 160 165 174 182 185 210 231 241 252 255 272 275 286 295 300 307 319 321 326 344 352 431 447 463 465 479 488 514 538 572 578 591 614 861 907 947 991 1049 1143 1548 1564 1569 1571 1584 1590 1607 3181 3226 3753 3754 3755 3758 3758 3804 3808 3829 3834 3834 3834 3838", "B3LYP-D4_atoms_Å": "Y 0.000 0.000 0.000; O 0.202 -0.725 2.164; S 0.177 -2.065 2.872; O 1.234 -2.913 2.255; O 0.421 -1.863 4.300; O -1.161 -2.668 2.627; O 2.368 0.366 0.292; O -1.863 -1.467 0.352; O -0.451 -0.816 -2.234; O 0.591 1.893 -1.427; O -2.026 1.148 -0.625; O 1.152 -2.086 -0.270; O 0.010 1.917 1.458; H 0.387 2.751 1.137; H -0.894 -0.192 -2.832; H 0.060 2.032 -2.228; H 2.741 1.262 0.264; H -2.833 0.798 -0.213; H -1.737 -2.021 1.171; H 0.720 -2.753 -0.826; H -2.070 2.112 -0.521; H 1.516 1.940 -1.716; H 0.400 1.762 2.333; H -2.089 -2.078 -0.366; H 1.284 -2.518 0.621; H 0.302 -1.167 -2.738; H 2.988 -0.198 -0.198", "forms_compared_with_outer_waters": {"about": "Each is from its own search, and as DFT left it. Their free energies are by ωB97M-V and the learned potential's vibrations, and are unsure by about 10 kJ/mol. ", "forms": [{"form": "[Y(SO₄)(H₂O)₇]⁺", "spin": "singlet", "shape": "square antiprismatic", "donors": {"sulfuryl O of SO₄": 1, "H₂O": 7}, "free_energy_kJ_per_mol": 0}, {"form": "[Y(SO₄)(H₂O)₈]⁺", "spin": "singlet", "shape": "tricapped trigonal prismatic", "donors": {"sulfuryl O of SO₄": 1, "H₂O": 8}, "free_energy_kJ_per_mol": 15}]}, "its_clusters_with_outer_waters": [{"hydrogen_bonds_given_to_the_outer_waters": 11, "hydrogen_bonds_taken_from_them": 10, "ωB97M-V_charge_on_them_e": 0.33, "B3LYP-D4_bonds_to_the_centre_Å": {"sulfuryl O of SO₄": [2.278], "H₂O": [2.38, 2.4, 2.427, 2.447, 2.462, 2.463, 2.467]}, "ωB97M-V_chemical_potential_less_that_with_no_outer_waters_kJ_per_mol": -19.2}], "the_first_cluster's_B3LYP-D4_atoms_Å": "Y 0.000 0.000 0.000; O 0.103 -0.945 2.071; S 0.024 -2.243 2.811; O 1.190 -3.073 2.411; O 0.041 -1.942 4.251; O -1.236 -2.929 2.418; O 2.306 0.227 0.543; O -1.950 -1.378 0.242; O -0.248 -0.554 -2.386; O 0.969 1.913 -1.220; O -1.962 1.265 -0.787; O 0.994 -2.203 -0.386; O -0.183 1.740 1.682; H 0.451 2.494 1.517; H -0.447 0.252 -2.912; H 0.408 2.170 -1.984; H 2.907 0.389 -0.215; H -2.713 0.659 -0.894; H -1.843 -2.061 0.942; H 0.428 -2.940 -0.767; H -2.274 1.954 -0.138; H 1.839 1.652 -1.607; H -0.022 1.431 2.606; H -2.245 -1.831 -0.581; H 1.335 -2.566 0.456; H 0.600 -0.917 -2.736; H 2.755 -0.416 1.144; O 3.391 -1.473 2.357; H 4.223 -1.948 2.212; H 2.683 -2.159 2.429; O 1.515 3.661 0.934; H 2.372 3.393 1.350; H 1.485 3.208 0.066; O -1.165 -5.293 1.035; H -1.202 -4.474 1.586; H -2.051 -5.679 1.094; O -2.307 -2.364 -2.285; H -3.036 -2.281 -2.917; H -1.631 -1.692 -2.537; O 0.325 0.889 4.292; H 0.139 -0.073 4.380; H -0.048 1.309 5.081; O 3.352 0.795 -1.928; H 3.137 -0.060 -2.371; H 4.182 1.117 -2.308; O 2.277 -1.571 -2.725; H 2.586 -2.298 -3.286; H 2.058 -1.965 -1.849; O 3.793 2.913 2.276; H 3.553 2.144 2.858; H 4.493 2.578 1.695; O -0.441 -4.204 -1.375; H -1.214 -3.734 -1.755; H -0.772 -4.643 -0.554; O -0.939 1.996 -3.203; H -1.590 1.945 -2.469; H -1.337 2.528 -3.908; O -2.579 2.961 1.191; H -1.721 2.636 1.557; H -2.440 3.904 1.010; O 3.101 0.845 3.922; H 2.133 0.895 4.090; H 3.227 0.003 3.435"}], "run_times": ["a search by a learned potential (OrbMol-v2, with a cheap continuum), with single points by B3LYP-D4 in C-PCM water in PySCF, 3 runs (3 to 31 atoms): 18 to 387 s each on 8 vCPUs (AMD EPYC).", "relaxation of the likeliest forms by B3LYP-D4 in C-PCM water, in PySCF (28 atoms): 905 s on 8 vCPUs (AMD EPYC).", "a search by a learned potential (OrbMol-v2, with a cheap continuum), with single points and forces by B3LYP-D4 in C-PCM water in PySCF (31 atoms): 241 s on 8 vCPUs (Intel Xeon).", "relaxation of the likeliest forms by B3LYP-D4 in C-PCM water, in PySCF, 2 runs (3 to 5 atoms): 17 to 28 s each on 4 vCPUs (AMD EPYC).", "vibrations by B3LYP-D4 in C-PCM water, in PySCF, 2 runs (3 to 5 atoms): 5 to 33 s each on 4 vCPUs (AMD EPYC).", "def2-TZVPD single points in PySCF, in four functionals in SMD water, and in ωB97M-V also in C-PCM and a vacuum, 8 runs (3 to 28 atoms): 11 to 1,297 s each on 4 vCPUs (AMD EPYC, Intel Xeon).", "vibrations by B3LYP-D4 in C-PCM water, in PySCF, 5 runs (24 to 30 atoms): 688 to 2,284 s each on 16 vCPUs (AMD EPYC, Intel Xeon).", "a search of outer waters by a learned potential (OrbMol-v2, with a cheap continuum), 9 runs (41 to 66 atoms): 660 to 1,626 s each on 32 vCPUs (AMD EPYC, Intel Xeon).", "relaxation with outer waters by B3LYP-D4 in C-PCM water, in PySCF, 7 runs (41 to 64 atoms): 546 to 1,132 s each on 16 vCPUs (AMD EPYC, Intel Xeon).", "def2-TZVPD single points in PySCF, in three functionals in SMD water, 6 runs (61 to 66 atoms): 962 to 1,363 s each on 32 vCPUs (AMD EPYC, Intel Xeon).", "vibrations with outer waters by B3LYP-D4 in C-PCM water, in PySCF, 13 runs (41 to 63 atoms): 1,433 to 3,509 s each on 32 vCPUs (AMD EPYC, Intel Xeon).", "def2-TZVPD single points in PySCF, in three functionals in SMD water, 3 runs (41 atoms): 486 to 652 s each on 16 vCPUs (AMD EPYC).", "a search by a learned potential (OrbMol-v2, with a cheap continuum), with single points and forces by B3LYP-D4 in C-PCM water in PySCF (30 atoms): 1,173 s on 16 vCPUs (AMD EPYC).", "relaxation of the likeliest forms by B3LYP-D4 in C-PCM water, in PySCF (30 atoms): 1,531 s on 16 vCPUs (AMD EPYC).", "def2-TZVPD single points in PySCF, in four functionals in SMD water, and in ωB97M-V also in C-PCM and a vacuum, 2 runs (27 to 30 atoms): 581 to 797 s each on 8 vCPUs (AMD EPYC).", "relaxation with outer waters by B3LYP-D4 in C-PCM water, in PySCF, 2 runs (63 to 66 atoms): 776 to 990 s each on 32 vCPUs (AMD EPYC)."]}